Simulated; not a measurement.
{"formula": "SmMg2H7", "space_group": "P4_12_12", "property": "electronic permittivity and Born charges", "method": {"name": "HSE06 perturbation theory, with the ions held, on the structure from r²SCAN", "program": "our DFT code", "known_error": "In our tests of HSE06 on 19 crystals without moments, the electronic permittivity was typically 2% from the measured one, and at worst 35% too low, but no tested crystal had 4f in the core."}, "notes": ["The indices and the reflectance, at normal incidence, hold well below the gap and above the vibrations, and the polarisability is by Clausius and Mossotti's relation. A single permittivity is a mean over directions, and the single index and the reflectance follow from the mean electronic permittivity. The principal indices are listed lowest first, and the birefringence is their spread.", "Tensors have x along a and y in the plane of a and b, and a Born tensor is that of the atom at its site's listed position, with a row for each direction of the field. An element's sites are numbered in the structure's order.", "The structure's stability wasn't tested in HSE06.", "The remaining notes are on the crystal's structure and ground state.", "Sm is calculated as trivalent, with its 4f electrons held in the core, so their moment and levels are left out. Its PAW file is pslibrary's, regenerated with an added f projector that was set by agreement with VASP.", "Sm's empty 4f level may really lie below the conduction band, and narrow the gap.", "The gap in r²SCAN is usually too narrow, unless a real 4f level lies inside it."], "structure": {"cell": {"a": 6.198, "c": 9.351}, "sites": [["Sm", "4a", 0.2275, 0.2275, 0], ["Mg", "8b", 0.0302, 0.738, 0.9006], ["H", "4a", 0.7462, 0.7462, 0], ["H", "8b", 0.0261, 0.9615, 0.3777], ["H", "8b", 0.065, 0.4233, 0.824], ["H", "8b", 0.1586, 0.6909, 0.5041]], "relaxed_in": "r²SCAN", "starting_structure": "a calculated one from the Materials Project"}, "values": {"electronic_permittivity": 5.66, "refractive_index": 2.38, "principal_refractive_indices": [2.371, 2.371, 2.396], "birefringence": 0.025, "reflectance_below_the_gap": 0.167, "electronic_polarisability_Å3_per_formula_unit": 13.0, "electronic_permittivity_tensor": [[5.62, 0, 0], [0, 5.62, 0], [0, 0, 5.74]], "born_charges_e": [{"site": "Sm", "mean": 3.54, "tensor": [[3.52, -0.1, -0.09], [-0.1, 3.52, 0.09], [-0.03, 0.03, 3.6]]}, {"site": "Mg", "mean": 2.07, "tensor": [[1.95, 0.02, 0.14], [0.14, 2.18, 0.2], [0.08, 0.1, 2.07]]}, {"site": "H1", "mean": -1.02, "tensor": [[-0.97, 0.03, -0.02], [0.03, -0.97, 0.02], [0.01, -0.01, -1.13]]}, {"site": "H2", "mean": -1.14, "tensor": [[-1.23, -0.02, 0.32], [0, -1.17, 0.02], [0.31, -0.01, -1.01]]}, {"site": "H3", "mean": -1.06, "tensor": [[-1.16, 0, -0.29], [-0.07, -0.95, 0.11], [-0.17, 0.16, -1.06]]}, {"site": "H4", "mean": -1.13, "tensor": [[-1.25, 0.08, 0.06], [0.1, -0.91, 0.04], [0.08, 0.08, -1.24]]}]}, "ground_state": {"method": "r²SCAN", "program": "our DFT code", "energy_above_hull_meV_per_atom": 33, "magnetic_order_without_4f_moments": "none"}, "notes_on_the_results": {"notes": ["The field's first k-mesh was too coarse, so HSE06's response is from a finer one."]}, "run_times": {"this_property": ["Our DFT code, HSE06 single point (40 atoms, 8 k-points): 71 s on 16 vCPUs (Intel Xeon).", "Our DFT code, HSE06 DFPT permittivity and Born charges with their ground state (40 atoms, 8 k-points): 12 min on 16 vCPUs (Intel Xeon).", "Our DFT code, HSE06 DFPT permittivity and Born charges with their ground state (40 atoms, 32 k-points): 5.4 min on 32 vCPUs (AMD EPYC).", "Our DFT code, r²SCAN DFPT permittivity and Born charges with their ground state, 2 runs (40 atoms): 40 s (8 k-points) and 99 s (36 k-points, 144-point k-mesh for the field's response in a reduced basis) on 16 vCPUs.", "Together these used 7.0 vCPU-hours."]}}